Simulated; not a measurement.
{"material": "amorphous Ta₅₆Au₃₅Ti₉", "nominal_atomic_percent": {"Au": 35.0, "Ta": 56.0, "Ti": 9.0}, "how_its_cells_were_made": "The learned potential PET-MAD-S 1.6 cooled 6 melts of about 100 atoms (starting temperature 2600 to 2800 K) at 21 to 180 K/ps, with its pressure corrected to DFT's, to 45% of their starting temperature, and then to 300 K in a few ps. VASP, in r²SCAN at one k-point, without spin, then relaxed each glass's atoms and volume at 0 K. So fast a quench leaves more disorder than a real glass has, and the composition may really crystallise or unmix.", "cell": "Number 1 of 6. One cell's values scatter about the glass's.", "atoms_in_the_cell": {"Au": 35, "Ta": 55, "Ti": 9}, "structure": {"method": "A learned potential's quench, relaxed in r²SCAN by VASP.", "cubic_cell_side_angstrom": 12.16, "positions_angstrom": {"Au": [[4.47, 10.41, 5.66], [3.4, 4.99, 2.23], [1.51, 5.54, 7.85], [8.9, 10.3, 5.43], [3.9, 1.95, 1.77], [0.15, 10.86, 2.19], [0.47, 3.92, 5.7], [5.21, 6.21, 6.52], [11.61, 1.94, 3.77], [8.97, 0.84, 4.26], [2.87, 5.28, 5.14], [0.76, 8.8, 12.13], [0.66, 6.0, 0.38], [4.95, 11.61, 2.92], [5.44, 4.72, 4.0], [5.55, 1.95, 4.01], [9.44, 10.65, 2.78], [6.69, 12.06, 5.45], [7.28, 0.1, 10.19], [0.76, 4.51, 3.03], [3.24, 7.96, 5.58], [3.19, 7.47, 0.82], [6.66, 1.41, 7.8], [6.9, 9.71, 3.48], [11.8, 6.25, 9.76], [3.33, 9.2, 3.07], [5.84, 2.18, 11.54], [1.53, 10.23, 9.29], [11.26, 8.38, 2.68], [1.33, 8.13, 7.59], [10.24, 1.64, 6.5], [1.68, 3.52, 0.5], [0.94, 9.46, 4.55], [7.42, 0.86, 1.98], [9.61, 4.18, 7.69]], "Ta": [[5.91, 9.83, 10.47], [8.34, 7.91, 2.04], [11.36, 9.63, 6.84], [6.48, 3.53, 1.69], [1.95, 3.78, 10.01], [11.11, 3.48, 1.03], [9.97, 11.9, 10.77], [2.82, 1.15, 11.52], [6.94, 4.27, 8.27], [10.5, 5.84, 2.57], [9.1, 3.16, 2.79], [3.32, 9.88, 11.24], [0.33, 6.75, 5.12], [6.6, 5.01, 10.81], [7.52, 7.74, 11.63], [11.85, 1.91, 10.96], [1.95, 10.9, 6.75], [10.9, 6.7, 7.23], [2.65, 3.25, 7.22], [6.52, 7.48, 8.72], [8.7, 2.31, 11.96], [4.26, 5.37, 8.93], [10.46, 0.59, 1.24], [0.54, 11.5, 11.51], [8.89, 6.35, 9.46], [8.58, 5.18, 0.67], [8.82, 8.54, 7.49], [8.56, 9.53, 9.98], [2.71, 11.21, 1.34], [2.21, 12.04, 4.09], [1.98, 1.02, 8.92], [10.28, 9.74, 0.32], [3.89, 0.81, 6.58], [7.78, 10.74, 0.44], [5.45, 9.14, 1.09], [5.17, 3.42, 6.38], [11.64, 12.15, 8.47], [7.89, 5.58, 3.52], [12.04, 2.97, 8.29], [4.43, 11.87, 9.35], [6.45, 10.5, 7.76], [7.99, 6.08, 6.43], [7.81, 3.17, 5.47], [10.27, 4.17, 10.54], [10.17, 4.75, 5.07], [1.05, 1.31, 1.74], [9.13, 11.44, 7.95], [4.11, 8.89, 8.39], [10.37, 7.07, 11.98], [2.17, 7.08, 10.24], [4.08, 4.42, 11.75], [5.89, 6.24, 1.27], [4.79, 7.3, 10.86], [4.51, 2.58, 9.21], [0.97, 1.2, 6.17]], "Ti": [[5.24, 11.93, 0.19], [5.4, 7.43, 3.73], [11.18, 9.18, 9.59], [1.51, 7.17, 2.85], [11.33, 11.52, 4.83], [9.23, 1.93, 9.11], [6.51, 8.53, 5.84], [2.84, 2.62, 4.35], [9.63, 7.62, 4.81]]}}, "density": {"method": "The volume that VASP's r²SCAN gave after the learned potential's quench.", "known_error": "Against 31 measured amorphous metals it was 3% high on average, and its root-mean-square error in a change was 9%.", "g_per_cm3": 16.0}, "resistivity": {"method": "Calculated by the Kubo–Greenwood formula, in r²SCAN without spin, by our plane-wave PAW DFT code, at 500 eV on a shifted 3×3×3 mesh. The formula's delta function is broadened to a half-width of 0.1 eV at 1/e of its height. The conductivity is averaged over the axes. The structure is VASP's relaxed one, with no thermal motion, so the temperature enters only by the Fermi function. Spin–orbit coupling, localisation beyond the cell, and a real sample's impurities, voids and surfaces are left out.", "known_error": "It narrowly missed our bar on 93 measured amorphous metals with under 40% of Mn, Fe and Co. It was about 10% low on average, and the root-mean-square error of the logarithm was 26% (32% among films), against 53% for one constant. By a split made afterwards, the 71 that are based on transition metals give 21% against 28%, with 83% of clearly different pairs in the right order, where our bar is 85%. All ten that measure over 300 µΩ cm came out at 0.4 to 0.7 of that. Only one of the 93 held nitrogen, and none was a boride or phosphide of an early transition metal.", "at_300_k_microohm_cm": 173.0, "at_other_broadenings_microohm_cm": {"0.05 eV": 186.0, "0.2 eV": 166.0, "0.4 eV": 163.0}, "notes_on_the_results": {"cautions": ["Among the checked alloys that were calculated at 100 to 200 µΩ cm, one constant did as well as this method (22%), so a small difference from another such alloy may not be real."]}}, "density_of_states": {"method": "Our sums over the same levels, in r²SCAN without spin, by our plane-wave PAW DFT code, each broadened by exp(−x²/s²) with s = 0.15 eV, and counting both spins.", "known_error": "It wasn't checked against measurements. A measured Sommerfeld coefficient is larger than the bare one, by the electrons' coupling to vibrations and spins.", "at_the_fermi_level_per_ev_and_atom": 0.73}, "run_times": ["r²SCAN ground state and Kubo–Greenwood sums in our DFT code (99 atoms): 457 s on 16 vCPUs (AMD EPYC)."]}